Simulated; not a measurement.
{"formula": "Zn3In2S6", "space_group": "P3m1", "property": "relaxed structure and ground state", "method": {"name": "rVV10", "program": "VASP 6.6.1", "in_general": "The crystal is relaxed with density functional theory in VASP, a plane-wave PAW code, using rVV10, a nonlocal van der Waals functional, with spin. DFT starts from a learned potential's guess (PET-MAD or PET-OMat) where that lies near the starting structure, and from the starting structure too where the guess goes far. A few collinear magnetic orders are tried wherever a moment survives, and the relaxation keeps the starting symmetry unless such an order lowers it. All this is at 0 K, for perfectly ordered crystals, without zero-point energy, spin–orbit coupling or a Hubbard U. VASP gives the energies, forces and stresses, and our own optimiser moves the atoms and the cell, with the stress corrected for the finite cutoff."}, "structure": {"cell": {"a": 3.92, "c": 18.491}, "sites": [["Zn", "1a", 0, 0, 0], ["Zn", "1a", 0, 0, 0.4225], ["Zn", "1b", "1/3", "2/3", 0.5905], ["In", "1b", "1/3", "2/3", 0.1845], ["In", "1c", "2/3", "1/3", 0.7964], ["S", "1a", 0, 0, 0.2413], ["S", "1a", 0, 0, 0.5564], ["S", "1a", 0, 0, 0.8768], ["S", "1b", "1/3", "2/3", 0.0461], ["S", "1b", "1/3", "2/3", 0.3848], ["S", "1b", "1/3", "2/3", 0.7238]], "relaxed_in": "rVV10", "starting_structure": "a calculated one from the Materials Project", "before_relaxation": {"space_group": "P3m1", "cell": {"a": 3.906, "c": 18.784}, "sites": [["Zn", "1a", 0, 0, 0], ["Zn", "1a", 0, 0, 0.4266], ["Zn", "1b", "1/3", "2/3", 0.5981], ["In", "1b", "1/3", "2/3", 0.1764], ["In", "1c", "2/3", "1/3", 0.8028], ["S", "1a", 0, 0, 0.2313], ["S", "1a", 0, 0, 0.5636], ["S", "1a", 0, 0, 0.8804], ["S", "1b", "1/3", "2/3", 0.0429], ["S", "1b", "1/3", "2/3", 0.3894], ["S", "1b", "1/3", "2/3", 0.7323]]}}, "values": {"volume_Å3_per_atom": 22.37, "density_g_per_cm3": 4.17, "formation_energy_eV_per_atom": -0.677, "band_gap_eV": 0.0, "magnetic_order": "none"}, "notes_on_the_results": {"notes": ["Relaxed Zn₃In₂S₆: space group P3m1, 11 atoms in the primitive cell, 22.37 Å³ per atom, 4.17 g/cm³", "Neighbours: Zn1, Zn2 and Zn3 have 4 S at 2.28 to 2.48 Å [ZnS₄ tetrahedron, angles 106 to 113°]. In1 has 4 S (3 at 2.49 and 1 at 2.56 Å) [InS₄ tetrahedron, angles 104 to 115°]. In2 has 6 S (3 at 2.63 and 3 at 2.71 Å) [InS₆ octahedron, angles 85 to 96°]. S1 has 3 In at 2.49 Å. S2 has 4 Zn (3 at 2.35 and 1 at 2.48 Å). S3 and S6 have 1 Zn at 2.28 to 2.46 Å and 3 In at 2.63 to 2.71 Å. S4 has 3 Zn at 2.42 Å and 1 In at 2.56 Å. S5 has 3 Zn at 2.37 Å. The shortest Zn–Zn distance is 3.84 Å and In–In 3.92 Å.", "The strongest bonds, judged by their lengths, form layers, and the shortest contact between those is Zn–S at 3.35 Å.", "DFT ends in this structure both from the starting structure and from a learned potential's guess.", "Formation energy: −0.677 eV per atom, from hcp Zn (space group P6_3/mmc), fcc In (space group Fm-3m, not its usual form) and orthorhombic S₈ (space group Fddd).", "Magnetism: no moments. No lower state came from starting with parallel spins.", "Band gap (rVV10): none, or under 0.05 eV, as the valence and conduction bands touch or nearly do. The density of states at the Fermi level, averaged over about 0.1 eV, is under 0.02 per eV per atom."]}, "run_times": {"this_calculation": ["VASP, rVV10 single point, 4 runs (11 atoms, light settings): from 44 s (144 k-points) to 89 s (144 k-points, spin-polarised) on 16 vCPUs, summing to 3.8 min.", "The learned potential PET-OMat, finite-difference Hessian to precondition DFT's relaxation, 3 runs (11 atoms): 7 s each on 4 vCPUs (AMD EPYC), summing to 21 s.", "VASP, rVV10 relaxation, 3 runs (11 atoms): from 2.3 min (36 k-points, 5 steps) to 4.3 min (225 k-points, 3 steps) on 16 vCPUs (AMD EPYC), summing to 11 min.", "VASP, rVV10 single point with band energies (11 atoms, 225 k-points, bands at 271 k-points): 7.1 min on 16 vCPUs (AMD EPYC).", "Together these used 5.8 vCPU-hours."]}}